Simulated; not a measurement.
{"series": "Selective deposition: pyridine on each surface", "what_changes": "the surface", "about": "These values are gathered from the members' own records, and the series may have further members that aren't given here. A pair of members is compared in the methods that have both. The methods disagree on it if two put it in opposite orders, each by more than any stated margin, and it's otherwise too close to tell if one is within that margin. Signs are counted likewise. A percentage is null where the mean size is within the margin. Agreement between methods doesn't show that they're right.", "quantities": [{"quantity": "the whole molecule's adsorption energy, in eV", "methods_and_checks": ["Plane-wave PAW DFT on slabs in the DFT code. Learned potentials proposed the structures, r²SCAN+rVV10 converged them, and any other method is a single point on those. Energies have no zero-point terms. The fastest of the searched reactions is taken for each member, by transition-state theory at 250 °C and 10 Pa, so its sort can change along the series. No rate can exceed the gas's collisions with a site. A star marks what is bound to the surface, and an amorphous face is one small patch, whose sites may not be typical. A product can fall back until its by-product leaves, or until a further step uses it up, which is assumed to take a second. An H atom that splits off an arriving molecule on a metal is assumed not to return. This method's transition states missed our check against measurements: r²SCAN+rVV10 put 18 of 19, mostly of small molecules on silicon and metals, lower against the gas than experiments do, and was off by 0.38 eV on average (76% of their mean size, or 3.7 decades in a rate at 250 °C), and rev-vdW-DF2 by 0.30 eV (59%). A second check judged r²SCAN+rVV10's mean errors by pass marks that we fixed beforehand. Its measurements are mostly of small molecules, and its desorptions mostly of weakly bound ones, near 200 K. The 55 free-energy barriers to desorption from metals were 22% off, mostly too high, which passes, but is no better than guessing one value for all (rev-vdW-DF2 was 30% off, mostly too low, and misses). Without Au and Ag r²SCAN+rVV10's error is 32%, which would miss. The 31 on bare oxides and graphite were 18% off, which passes (rev-vdW-DF2 was 29% off, and misses). The 20 prefactors of desorption were 1.5 decades off, mostly too high, which only just passes, but is no better than guessing one value for all. The 16 free-energy barriers to a first reaction on metals were 26% off, mostly too low, which misses (rev-vdW-DF2 was 26% off, mostly too low, and misses). The 14 free-energy barriers to a layer's decomposition on metals were 51% off, mostly too high, which misses, and is no better than guessing one value for all (rev-vdW-DF2 was 50% off, and misses). The worst was four times too high, in a perfect layer that left its fragments no free site, and 3 more layers gave no value. The 10 chances that a precursor reacts at a collision were 4.2 decades off, too high in 8, which misses, and is no better than guessing one value for all (rev-vdW-DF2 was 4.0 decades off, too high in 8, and misses). About half of those references are our estimates from the dose that saturates a face, whereas the calculation is for its best site. The 12 chances that H₂ or CH₄ reacts at a collision with a metal were 1.6 decades off, too high in 12, which passes (rev-vdW-DF2 was 1.0 decades off, too high in 10, and passes). The 43 full layers' densities were 27% off, which misses. On metals the outcome was right for 42 of 43 molecules that react on heating, and 18 of 27 that leave whole, which misses. Another 5 of its slowest cases hadn't ended. No rate was checked for a precursor of Mo, Ru or Hf, on a native oxide, or for any precursor on a layer. These are calculated steps on ideal slabs, and no forecast of whether or where a film grows, even where the methods agree. A rule that we built on such steps called 22 of 50 published cases of selective deposition rightly (44%), where always saying “no selectivity” gets 25."], "members": [{"member": "AlN(0001), with NH₂ on three in four of the top Al atoms and NH₃ on the rest", "r²SCAN+rVV10": -0.53, "rev-vdW-DF2": -0.44, "optB88-vdW": -0.6, "HSE06-D3(BJ)": -0.52, "ωB97M-V": -0.6}, {"member": "Cu₂O(100) with 5.6 bridging OH per nm² (a model of copper's native oxide)", "r²SCAN+rVV10": -0.77, "rev-vdW-DF2": -0.65, "optB88-vdW": -0.78, "HSE06-D3(BJ)": -0.79}, {"member": "Si(100)-(2×1), with one H on each dimer atom", "note": "Our H-terminated Si(100) is taken to keep all its H, but a dimer's loss of H₂ costs only 2.2 eV on average in r²SCAN+rVV10. So a hot face has some bare dimers, whose reactions are left out, and can outweigh those that are given.", "r²SCAN+rVV10": -0.3, "rev-vdW-DF2": -0.28, "optB88-vdW": -0.36, "HSE06-D3(BJ)": -0.34, "ωB97M-V": -0.36}, {"member": "a disordered RuO₂ layer on Ru(0001), with 3.8 OH per nm² (a model of ruthenium's native oxide)", "note": "The face has rearranged under the bound molecule, in that 1 of its Ru–O bonds parted. The binding includes that, and no barrier to it was searched for.", "r²SCAN+rVV10": -1.71, "rev-vdW-DF2": -1.36, "optB88-vdW": -1.5}, {"member": "amorphous Al₂O₃ with 7.2 OH per nm²", "note": "One of the face's protons moved to, or well towards, another atom under the bound molecule. The binding includes that, and no barrier to it was searched for.", "r²SCAN+rVV10": -1.47, "rev-vdW-DF2": -1.34, "optB88-vdW": -1.48, "HSE06-D3(BJ)": -1.47, "ωB97M-V": -1.49}, {"member": "amorphous HfO₂ with 6.7 OH per nm²", "r²SCAN+rVV10": -1.37, "rev-vdW-DF2": -1.19, "optB88-vdW": -1.4, "HSE06-D3(BJ)": -1.48, "ωB97M-V": -1.47}, {"member": "amorphous MoO₃ with 4.1 OH per nm² (a model of molybdenum's native oxide)", "note": "D3's coefficients for Mo switch near these structures, by a step of about 0.18 eV for each such atom, so HSE06-D3(BJ)'s values are less sure.", "r²SCAN+rVV10": -0.9, "rev-vdW-DF2": -0.87, "optB88-vdW": -0.99, "HSE06-D3(BJ)": -0.96, "ωB97M-V": -0.91}, {"member": "amorphous SiO₂ with 4.1 OH per nm²", "r²SCAN+rVV10": -1.17, "rev-vdW-DF2": -1.15, "optB88-vdW": -1.32, "HSE06-D3(BJ)": -1.28, "ωB97M-V": -1.12}, {"member": "amorphous Si₃N₄ with 4.3 NH₂ and 4.3 NH per nm²", "r²SCAN+rVV10": -0.68, "rev-vdW-DF2": -0.63, "optB88-vdW": -0.75, "HSE06-D3(BJ)": -0.72, "ωB97M-V": -0.72}, {"member": "amorphous Ta₂O₅ with 4.7 OH per nm²", "r²SCAN+rVV10": -1.45, "rev-vdW-DF2": -1.31, "optB88-vdW": -1.52, "HSE06-D3(BJ)": -1.55, "ωB97M-V": -1.52}, {"member": "amorphous TiO₂ with 4.1 OH per nm²", "r²SCAN+rVV10": -1.39, "rev-vdW-DF2": -1.22, "optB88-vdW": -1.4, "HSE06-D3(BJ)": -1.44, "ωB97M-V": -1.41}, {"member": "amorphous WO₃ with 4.1 OH per nm² (a model of tungsten's native oxide)", "note": "D3's coefficients for W switch near these structures, by a step of about 0.13 eV for each such atom, so HSE06-D3(BJ)'s values are less sure.", "r²SCAN+rVV10": -1.22, "rev-vdW-DF2": -1.1, "optB88-vdW": -1.28, "HSE06-D3(BJ)": -1.22, "ωB97M-V": -1.17}, {"member": "bare C54-TiSi₂(001)", "r²SCAN+rVV10": -1.53, "rev-vdW-DF2": -1.46, "optB88-vdW": -1.42}, {"member": "bare Cu(111)", "r²SCAN+rVV10": -0.98, "rev-vdW-DF2": -0.78, "optB88-vdW": -0.84}, {"member": "bare Mo(110)", "r²SCAN+rVV10": -3.17, "rev-vdW-DF2": -2.86, "optB88-vdW": -2.65}, {"member": "bare Pt(111)", "r²SCAN+rVV10": -2.09, "rev-vdW-DF2": -1.61, "optB88-vdW": -1.42}, {"member": "bare Ru(0001)", "r²SCAN+rVV10": -2.79, "rev-vdW-DF2": -2.39, "optB88-vdW": -2.14}, {"member": "bare TiN(100)", "r²SCAN+rVV10": -1.34, "rev-vdW-DF2": -0.94, "optB88-vdW": -1.07}, {"member": "bare W(110)", "r²SCAN+rVV10": -3.34, "rev-vdW-DF2": -2.88, "optB88-vdW": -2.62}, {"member": "bare cubic TaN(100), distorted", "note": "Our TaN(100) has only three planes, which may be too few. ", "r²SCAN+rVV10": -2.55, "rev-vdW-DF2": -2.22, "optB88-vdW": -2.27}, {"member": "hydroxylated monoclinic ZrO₂(-111), with 4.5 bridging OH per nm²", "note": "The face has rearranged under the bound molecule, in that 1 of its Zr–O bonds parted. The binding includes that, and no barrier to it was searched for.", "r²SCAN+rVV10": -1.25, "rev-vdW-DF2": -1.13, "optB88-vdW": -1.25, "HSE06-D3(BJ)": -1.36, "ωB97M-V": -1.25}, {"member": "methylated amorphous SiO₂ (a model of SiOCH), with 2.8 Si–CH₃ and 1.4 OH per nm²", "r²SCAN+rVV10": -0.84, "rev-vdW-DF2": -0.81, "optB88-vdW": -0.98, "HSE06-D3(BJ)": -0.92, "ωB97M-V": -0.82}, {"member": "wurtzite CoO(0001) with 5.7 bridging OH per nm² (a model of cobalt's native oxide)", "note": "The face has rearranged under the bound molecule, in that 1 of its Co–O bonds parted. The binding includes that, and no barrier to it was searched for. On the cobalt oxide, rev-vdW-DF2 and optB88-vdW nearly close the slab's gap (to 0.1 and 0.2 eV, against 0.9 in r²SCAN+rVV10 and 2.6 in HSE06-D3(BJ)), so their values there deserve less trust. For two layers' loss by heat they put the products 0.4 to 1.1 eV (18 to 36%) below r²SCAN+rVV10's, where HSE06-D3(BJ) put them 0.3 eV above.", "r²SCAN+rVV10": -1.23, "rev-vdW-DF2": -1.07, "optB88-vdW": -1.2, "HSE06-D3(BJ)": -1.05}, {"member": "β-Si₃N₄(0001) with 6.0 OH and 6.0 NH per nm²", "r²SCAN+rVV10": -0.8, "rev-vdW-DF2": -0.77, "optB88-vdW": -0.89, "HSE06-D3(BJ)": -0.83, "ωB97M-V": -0.76}]}, {"quantity": "the energy of the fastest reaction's top, from the reactants, in eV", "methods_and_checks": ["Plane-wave PAW DFT on slabs in the DFT code. Learned potentials proposed the structures, r²SCAN+rVV10 converged them, and any other method is a single point on those. Energies have no zero-point terms. The fastest of the searched reactions is taken for each member, by transition-state theory at 250 °C and 10 Pa, so its sort can change along the series. No rate can exceed the gas's collisions with a site. A star marks what is bound to the surface, and an amorphous face is one small patch, whose sites may not be typical. A product can fall back until its by-product leaves, or until a further step uses it up, which is assumed to take a second. An H atom that splits off an arriving molecule on a metal is assumed not to return. This method's transition states missed our check against measurements: r²SCAN+rVV10 put 18 of 19, mostly of small molecules on silicon and metals, lower against the gas than experiments do, and was off by 0.38 eV on average (76% of their mean size, or 3.7 decades in a rate at 250 °C), and rev-vdW-DF2 by 0.30 eV (59%). A second check judged r²SCAN+rVV10's mean errors by pass marks that we fixed beforehand. Its measurements are mostly of small molecules, and its desorptions mostly of weakly bound ones, near 200 K. The 55 free-energy barriers to desorption from metals were 22% off, mostly too high, which passes, but is no better than guessing one value for all (rev-vdW-DF2 was 30% off, mostly too low, and misses). Without Au and Ag r²SCAN+rVV10's error is 32%, which would miss. The 31 on bare oxides and graphite were 18% off, which passes (rev-vdW-DF2 was 29% off, and misses). The 20 prefactors of desorption were 1.5 decades off, mostly too high, which only just passes, but is no better than guessing one value for all. The 16 free-energy barriers to a first reaction on metals were 26% off, mostly too low, which misses (rev-vdW-DF2 was 26% off, mostly too low, and misses). The 14 free-energy barriers to a layer's decomposition on metals were 51% off, mostly too high, which misses, and is no better than guessing one value for all (rev-vdW-DF2 was 50% off, and misses). The worst was four times too high, in a perfect layer that left its fragments no free site, and 3 more layers gave no value. The 10 chances that a precursor reacts at a collision were 4.2 decades off, too high in 8, which misses, and is no better than guessing one value for all (rev-vdW-DF2 was 4.0 decades off, too high in 8, and misses). About half of those references are our estimates from the dose that saturates a face, whereas the calculation is for its best site. The 12 chances that H₂ or CH₄ reacts at a collision with a metal were 1.6 decades off, too high in 12, which passes (rev-vdW-DF2 was 1.0 decades off, too high in 10, and passes). The 43 full layers' densities were 27% off, which misses. On metals the outcome was right for 42 of 43 molecules that react on heating, and 18 of 27 that leave whole, which misses. Another 5 of its slowest cases hadn't ended. No rate was checked for a precursor of Mo, Ru or Hf, on a native oxide, or for any precursor on a layer. These are calculated steps on ideal slabs, and no forecast of whether or where a film grows, even where the methods agree. A rule that we built on such steps called 22 of 50 published cases of selective deposition rightly (44%), where always saying “no selectivity” gets 25."], "members": [{"member": "Cu₂O(100) with 5.6 bridging OH per nm² (a model of copper's native oxide)", "note": "pyridine → C₅H₄N* + H*, by C–H scission. ", "r²SCAN+rVV10": 0.85, "rev-vdW-DF2": 0.98, "optB88-vdW": 0.92, "HSE06-D3(BJ)": 0.94}, {"member": "Si(100)-(2×1), with one H on each dimer atom", "note": "pyridine → C₅H₅N*, with new covalent bonds. Our H-terminated Si(100) is taken to keep all its H, but a dimer's loss of H₂ costs only 2.2 eV on average in r²SCAN+rVV10. So a hot face has some bare dimers, whose reactions are left out, and can outweigh those that are given.", "r²SCAN+rVV10": 0.61, "rev-vdW-DF2": 0.53, "optB88-vdW": 0.45, "HSE06-D3(BJ)": 0.52}, {"member": "a disordered RuO₂ layer on Ru(0001), with 3.8 OH per nm² (a model of ruthenium's native oxide)", "note": "pyridine → C₅H₄N* + H*, by C–H scission. Another path is quicker, but mostly turns back (pyridine → C₅H₄N* + H*, by C–H scission). The face has rearranged under the bound molecule, in that 1 of its Ru–O bonds parted. The binding includes that, and no barrier to it was searched for.", "r²SCAN+rVV10": 0.35, "rev-vdW-DF2": 0.53, "optB88-vdW": 0.45}, {"member": "amorphous MoO₃ with 4.1 OH per nm² (a model of molybdenum's native oxide)", "note": "pyridine → C₅H₅N(H)*, with what it took from the face in brackets. A path with no barrier was found. D3's coefficients for Mo switch near these structures, by a step of about 0.18 eV for each such atom, so HSE06-D3(BJ)'s values are less sure."}, {"member": "amorphous Ta₂O₅ with 4.7 OH per nm²", "note": "pyridine → C₅H₅N(H)*, with what it took from the face in brackets. Its top is no saddle, but a structure on the way that stands in for one, so it's rough.", "r²SCAN+rVV10": -1.17, "rev-vdW-DF2": -1.11, "optB88-vdW": -1.25, "HSE06-D3(BJ)": -1.28, "ωB97M-V": -1.09}, {"member": "amorphous TiO₂ with 4.1 OH per nm²", "note": "pyridine → C₅H₅N(H)*, with what it took from the face in brackets. A path with no barrier was found."}, {"member": "amorphous WO₃ with 4.1 OH per nm² (a model of tungsten's native oxide)", "note": "pyridine → C₅H₅N(H)*, with what it took from the face in brackets. A path with no barrier was found. D3's coefficients for W switch near these structures, by a step of about 0.13 eV for each such atom, so HSE06-D3(BJ)'s values are less sure."}, {"member": "bare C54-TiSi₂(001)", "note": "pyridine → C₅H₄N* + H*, by C–H scission.", "r²SCAN+rVV10": -0.97, "rev-vdW-DF2": -0.92, "optB88-vdW": -0.88}, {"member": "bare Cu(111)", "note": "pyridine → C₅H₄N* + H*, by C–H scission.", "r²SCAN+rVV10": 0.09, "rev-vdW-DF2": 0.39, "optB88-vdW": 0.43}, {"member": "bare Mo(110)", "note": "pyridine → C₅H₄N* + H*, by C–H scission.", "r²SCAN+rVV10": -2.35, "rev-vdW-DF2": -2.1, "optB88-vdW": -1.87}, {"member": "bare Pt(111)", "note": "pyridine → C₅H₄N* + H*, by C–H scission.", "r²SCAN+rVV10": -1.03, "rev-vdW-DF2": -0.76, "optB88-vdW": -0.71}, {"member": "bare Ru(0001)", "note": "pyridine → C₅H₄N* + H*, by C–H scission.", "r²SCAN+rVV10": -2.09, "rev-vdW-DF2": -1.71, "optB88-vdW": -1.41}, {"member": "bare TiN(100)", "note": "pyridine → C₅H₄N* + H*, by C–H scission, on the face's metal atoms.", "r²SCAN+rVV10": -0.03, "rev-vdW-DF2": 0.21, "optB88-vdW": 0.08}, {"member": "bare W(110)", "note": "pyridine → C₅H₄N* + H*, by C–H scission.", "r²SCAN+rVV10": -2.56, "rev-vdW-DF2": -2.16, "optB88-vdW": -1.87}, {"member": "bare cubic TaN(100), distorted", "note": "pyridine → C₅H₄N* + H*, by C–H scission, on the face's metal atoms. Our TaN(100) has only three planes, which may be too few. ", "r²SCAN+rVV10": -1.19, "rev-vdW-DF2": -0.95, "optB88-vdW": -1.05}, {"member": "wurtzite CoO(0001) with 5.7 bridging OH per nm² (a model of cobalt's native oxide)", "note": "pyridine → C₅H₄N* + H*, by C–H scission. The face has rearranged under the bound molecule, in that 1 of its Co–O bonds parted. The binding includes that, and no barrier to it was searched for. On the cobalt oxide, rev-vdW-DF2 and optB88-vdW nearly close the slab's gap (to 0.1 and 0.2 eV, against 0.9 in r²SCAN+rVV10 and 2.6 in HSE06-D3(BJ)), so their values there deserve less trust. For two layers' loss by heat they put the products 0.4 to 1.1 eV (18 to 36%) below r²SCAN+rVV10's, where HSE06-D3(BJ) put them 0.3 eV above.", "r²SCAN+rVV10": -0.18, "rev-vdW-DF2": -0.15, "optB88-vdW": -0.23, "HSE06-D3(BJ)": 0.09}]}, {"quantity": "the fastest reaction's barrier from the bound molecule, in eV"}, {"quantity": "the fastest reaction's effective free-energy barrier G at 250 °C and 10 Pa, in eV, such that its rate for a site is (kT/h) exp(−G/kT)", "methods_and_checks": ["Plane-wave PAW DFT on slabs in the DFT code. Learned potentials proposed the structures, r²SCAN+rVV10 converged them, and any other method is a single point on those. Energies have no zero-point terms. The fastest of the searched reactions is taken for each member, by transition-state theory at 250 °C and 10 Pa, so its sort can change along the series. No rate can exceed the gas's collisions with a site. A star marks what is bound to the surface, and an amorphous face is one small patch, whose sites may not be typical. A product can fall back until its by-product leaves, or until a further step uses it up, which is assumed to take a second. An H atom that splits off an arriving molecule on a metal is assumed not to return. This method's transition states missed our check against measurements: r²SCAN+rVV10 put 18 of 19, mostly of small molecules on silicon and metals, lower against the gas than experiments do, and was off by 0.38 eV on average (76% of their mean size, or 3.7 decades in a rate at 250 °C), and rev-vdW-DF2 by 0.30 eV (59%). A second check judged r²SCAN+rVV10's mean errors by pass marks that we fixed beforehand. Its measurements are mostly of small molecules, and its desorptions mostly of weakly bound ones, near 200 K. The 55 free-energy barriers to desorption from metals were 22% off, mostly too high, which passes, but is no better than guessing one value for all (rev-vdW-DF2 was 30% off, mostly too low, and misses). Without Au and Ag r²SCAN+rVV10's error is 32%, which would miss. The 31 on bare oxides and graphite were 18% off, which passes (rev-vdW-DF2 was 29% off, and misses). The 20 prefactors of desorption were 1.5 decades off, mostly too high, which only just passes, but is no better than guessing one value for all. The 16 free-energy barriers to a first reaction on metals were 26% off, mostly too low, which misses (rev-vdW-DF2 was 26% off, mostly too low, and misses). The 14 free-energy barriers to a layer's decomposition on metals were 51% off, mostly too high, which misses, and is no better than guessing one value for all (rev-vdW-DF2 was 50% off, and misses). The worst was four times too high, in a perfect layer that left its fragments no free site, and 3 more layers gave no value. The 10 chances that a precursor reacts at a collision were 4.2 decades off, too high in 8, which misses, and is no better than guessing one value for all (rev-vdW-DF2 was 4.0 decades off, too high in 8, and misses). About half of those references are our estimates from the dose that saturates a face, whereas the calculation is for its best site. The 12 chances that H₂ or CH₄ reacts at a collision with a metal were 1.6 decades off, too high in 12, which passes (rev-vdW-DF2 was 1.0 decades off, too high in 10, and passes). The 43 full layers' densities were 27% off, which misses. On metals the outcome was right for 42 of 43 molecules that react on heating, and 18 of 27 that leave whole, which misses. Another 5 of its slowest cases hadn't ended. No rate was checked for a precursor of Mo, Ru or Hf, on a native oxide, or for any precursor on a layer. These are calculated steps on ideal slabs, and no forecast of whether or where a film grows, even where the methods agree. A rule that we built on such steps called 22 of 50 published cases of selective deposition rightly (44%), where always saying “no selectivity” gets 25."], "members": [{"member": "Cu₂O(100) with 5.6 bridging OH per nm² (a model of copper's native oxide)", "note": "pyridine → C₅H₄N* + H*, by C–H scission. No value is given, since a reaction is crossed far faster than any lasts, so that the rate would rest on what happens next."}, {"member": "Si(100)-(2×1), with one H on each dimer atom", "note": "pyridine → C₅H₅N*, with new covalent bonds. No value is given, since a reaction is crossed far faster than any lasts, so that the rate would rest on what happens next. Our H-terminated Si(100) is taken to keep all its H, but a dimer's loss of H₂ costs only 2.2 eV on average in r²SCAN+rVV10. So a hot face has some bare dimers, whose reactions are left out, and can outweigh those that are given."}, {"member": "a disordered RuO₂ layer on Ru(0001), with 3.8 OH per nm² (a model of ruthenium's native oxide)", "note": "pyridine → C₅H₄N* + H*, by C–H scission. Another path is quicker, but mostly turns back (pyridine → C₅H₄N* + H*, by C–H scission). In r²SCAN+rVV10 that rate is 10^-6.2 s⁻¹. The face has rearranged under the bound molecule, in that 1 of its Ru–O bonds parted. The binding includes that, and no barrier to it was searched for.", "r²SCAN+rVV10": 1.99, "rev-vdW-DF2": 1.94, "optB88-vdW": 1.9}, {"member": "amorphous MoO₃ with 4.1 OH per nm² (a model of molybdenum's native oxide)", "note": "pyridine → C₅H₅N(H)*, with what it took from the face in brackets. A path with no barrier was found. No value is given, since a reaction is crossed far faster than any lasts, so that the rate would rest on what happens next. D3's coefficients for Mo switch near these structures, by a step of about 0.18 eV for each such atom, so HSE06-D3(BJ)'s values are less sure."}, {"member": "amorphous Ta₂O₅ with 4.7 OH per nm²", "note": "pyridine → C₅H₅N(H)*, with what it took from the face in brackets. Its top is no saddle, but a structure on the way that stands in for one, so it's rough. No value is given, since a reaction is crossed far faster than any lasts, so that the rate would rest on what happens next."}, {"member": "amorphous TiO₂ with 4.1 OH per nm²", "note": "pyridine → C₅H₅N(H)*, with what it took from the face in brackets. A path with no barrier was found. No value is given, since a reaction is crossed far faster than any lasts, so that the rate would rest on what happens next."}, {"member": "amorphous WO₃ with 4.1 OH per nm² (a model of tungsten's native oxide)", "note": "pyridine → C₅H₅N(H)*, with what it took from the face in brackets. A path with no barrier was found. No value is given, since a reaction is crossed far faster than any lasts, so that the rate would rest on what happens next. D3's coefficients for W switch near these structures, by a step of about 0.13 eV for each such atom, so HSE06-D3(BJ)'s values are less sure."}, {"member": "bare C54-TiSi₂(001)", "note": "pyridine → C₅H₄N* + H*, by C–H scission. In r²SCAN+rVV10 that rate is 10^4.4 s⁻¹. By r²SCAN+rVV10 at 250 °C its H could return within a second, so its rate holds only if that H is carried off.", "r²SCAN+rVV10": 0.9, "rev-vdW-DF2": 0.9, "optB88-vdW": 0.9}, {"member": "bare Cu(111)", "note": "pyridine → C₅H₄N* + H*, by C–H scission. In r²SCAN+rVV10 that rate is 10^0.2 s⁻¹. By r²SCAN+rVV10 at 250 °C its H could return within a second, so its rate holds only if that H is carried off.", "r²SCAN+rVV10": 1.33, "rev-vdW-DF2": 1.62, "optB88-vdW": 1.67}, {"member": "bare Mo(110)", "note": "pyridine → C₅H₄N* + H*, by C–H scission. In r²SCAN+rVV10 that rate is 10^4.4 s⁻¹. By r²SCAN+rVV10 at 250 °C its H could return within a second, so its rate holds only if that H is carried off. Even unreacted, the molecule stays bound for over a second.", "r²SCAN+rVV10": 0.9, "rev-vdW-DF2": 0.9, "optB88-vdW": 0.9}, {"member": "bare Pt(111)", "note": "pyridine → C₅H₄N* + H*, by C–H scission. In r²SCAN+rVV10 that rate is 10^4.3 s⁻¹. By r²SCAN+rVV10 at 250 °C its H could return within a second, so its rate holds only if that H is carried off. Even unreacted, the molecule stays bound for over a second.", "r²SCAN+rVV10": 0.9, "rev-vdW-DF2": 0.9, "optB88-vdW": 0.9}, {"member": "bare Ru(0001)", "note": "pyridine → C₅H₄N* + H*, by C–H scission. In r²SCAN+rVV10 that rate is 10^4.4 s⁻¹. By r²SCAN+rVV10 at 250 °C its H could return within a second, so its rate holds only if that H is carried off. Even unreacted, the molecule stays bound for over a second.", "r²SCAN+rVV10": 0.9, "rev-vdW-DF2": 0.9, "optB88-vdW": 0.9}, {"member": "bare TiN(100)", "note": "pyridine → C₅H₄N* + H*, by C–H scission, on the face's metal atoms. In r²SCAN+rVV10 that rate is 10^1.3 s⁻¹. By r²SCAN+rVV10 at 250 °C its H could return within a second, so its rate holds only if that H is carried off.", "r²SCAN+rVV10": 1.22, "rev-vdW-DF2": 1.46, "optB88-vdW": 1.32}, {"member": "bare W(110)", "note": "pyridine → C₅H₄N* + H*, by C–H scission. In r²SCAN+rVV10 that rate is 10^4.4 s⁻¹. By r²SCAN+rVV10 at 250 °C its H could return within a second, so its rate holds only if that H is carried off. Even unreacted, the molecule stays bound for over a second.", "r²SCAN+rVV10": 0.9, "rev-vdW-DF2": 0.9, "optB88-vdW": 0.9}, {"member": "bare cubic TaN(100), distorted", "note": "pyridine → C₅H₄N* + H*, by C–H scission, on the face's metal atoms. In r²SCAN+rVV10 that rate is 10^1.8 s⁻¹. By r²SCAN+rVV10 at 250 °C its H could return within a second, so its rate holds only if that H is carried off. Even unreacted, the molecule stays bound for over a second. Our TaN(100) has only three planes, which may be too few. ", "r²SCAN+rVV10": 1.16, "rev-vdW-DF2": 1.08, "optB88-vdW": 1.02}, {"member": "wurtzite CoO(0001) with 5.7 bridging OH per nm² (a model of cobalt's native oxide)", "note": "pyridine → C₅H₄N* + H*, by C–H scission. No value is given, since a reaction is crossed far faster than any lasts, so that the rate would rest on what happens next. The face has rearranged under the bound molecule, in that 1 of its Co–O bonds parted. The binding includes that, and no barrier to it was searched for. On the cobalt oxide, rev-vdW-DF2 and optB88-vdW nearly close the slab's gap (to 0.1 and 0.2 eV, against 0.9 in r²SCAN+rVV10 and 2.6 in HSE06-D3(BJ)), so their values there deserve less trust. For two layers' loss by heat they put the products 0.4 to 1.1 eV (18 to 36%) below r²SCAN+rVV10's, where HSE06-D3(BJ) put them 0.3 eV above."}]}]}